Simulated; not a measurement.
{"series": "Competing phases: rutile TiO₂ with n times 1 Y for Ti and 1 V for Ti, in the lowest arrangement found, stress-free", "what_changes": "the share", "about": "These values are gathered from the members' own records, and the series may have further members that aren't given here. A pair of members is compared in the methods that have both. The methods disagree on it if two put it in opposite orders, each by more than any stated margin, and it's otherwise too close to tell if one is within that margin. Signs are counted likewise. A percentage is null where the mean size is within the margin. Agreement between methods doesn't show that they're right.", "quantities": [{"quantity": "the anatase phase's energy over the rutile one's, in meV per formula unit", "methods_and_checks": [{"for": ["n = 0"], "about": "DFT in VASP at 0 K, in small ordered cells, from structures that the learned potential PET-MAD proposed. Each functional has its own relaxations, but for HSE06, which is on the r²SCAN+rVV10 structures. Of the checks against measurements that bear on such cells, r²SCAN+rVV10 passed none and missed 1, as the members' records say. Every method here puts undoped anatase, brookite and α-PbO₂-type TiO₂ below rutile, though all three are measured to lie above it."}, {"for": ["n = 1 in 16 formula units, Ti₁₄YVO₃₂", "n = 1 in 8 formula units, Ti₆YVO₁₆"], "about": "DFT in VASP at 0 K, in small ordered cells, from structures that the learned potential PET-MAD proposed. Each functional has its own relaxations, but for HSE06, which is on the r²SCAN+rVV10 structures. Of the checks against measurements that bear on such cells, r²SCAN+rVV10 passed none and missed 1, as the members' records say. A doped cell is one arrangement in one shape of cell, either of which can decide the sign of a change. Every method here puts undoped anatase, brookite and α-PbO₂-type TiO₂ below rutile, though all three are measured to lie above it."}], "members": [{"member": "n = 0", "r²SCAN+rVV10": -4.3, "PBEsol": -62.8, "LDA": -34.6, "HSE06": -91.3}, {"member": "n = 1 in 16 formula units, Ti₁₄YVO₃₂", "r²SCAN+rVV10": 8.2, "PBEsol": -50.2, "LDA": -19.5, "HSE06": -84.9}, {"member": "n = 1 in 8 formula units, Ti₆YVO₁₆", "note": "As the cell repeats, its added Y and V atoms form endless rows of sites under 4.7 Å apart. The functionals end in different forms of the rutile cell, whose framework's bonds number 47 in r²SCAN+rVV10, 44 in PBEsol and 47 in the LDA.", "r²SCAN+rVV10": -9.2, "PBEsol": -59.6, "LDA": -42.5, "HSE06": -87.7}], "agreement": {"margin": 1.5, "all methods": {"on_each_member's_sign": {"agree": 2, "disagree": 1}, "on_each_pair's_order": {"agree": 2, "disagree": 1}}, "PBEsol against r²SCAN+rVV10": {"on_each_member's_sign": {"agree": 2, "disagree": 1}, "on_each_pair's_order": {"agree": 2, "disagree": 1}, "mean_difference": -55.8, "mean_absolute_difference_as_percent_of_the_mean_size": 771.0, "mean_absolute_difference_in_changes_between_members_as_percent_of_their_mean_size": 46.6}, "LDA against r²SCAN+rVV10": {"on_each_member's_sign": {"agree": 2, "disagree": 1}, "on_each_pair's_order": {"agree": 3, "disagree": 0}, "mean_difference": -30.4, "mean_absolute_difference_as_percent_of_the_mean_size": 420.7, "mean_absolute_difference_in_changes_between_members_as_percent_of_their_mean_size": 32.2}, "HSE06 against r²SCAN+rVV10": {"on_each_member's_sign": {"agree": 2, "disagree": 1}, "on_each_pair's_order": {"agree": 2, "disagree": 1}, "mean_difference": -86.2, "mean_absolute_difference_as_percent_of_the_mean_size": 1191.7, "mean_absolute_difference_in_changes_between_members_as_percent_of_their_mean_size": 83.9}}}, {"quantity": "the α-PbO₂-type phase's energy over the rutile one's, in meV per formula unit", "methods_and_checks": [{"for": ["n = 0"], "about": "DFT in VASP at 0 K, in small ordered cells, from structures that the learned potential PET-MAD proposed. Each functional has its own relaxations, but for HSE06, which is on the r²SCAN+rVV10 structures. Of the checks against measurements that bear on such cells, r²SCAN+rVV10 passed none and missed 1, as the members' records say. Every method here puts undoped anatase, brookite and α-PbO₂-type TiO₂ below rutile, though all three are measured to lie above it."}, {"for": ["n = 1 in 16 formula units, Ti₁₄YVO₃₂", "n = 1 in 8 formula units, Ti₆YVO₁₆"], "about": "DFT in VASP at 0 K, in small ordered cells, from structures that the learned potential PET-MAD proposed. Each functional has its own relaxations, but for HSE06, which is on the r²SCAN+rVV10 structures. Of the checks against measurements that bear on such cells, r²SCAN+rVV10 passed none and missed 1, as the members' records say. A doped cell is one arrangement in one shape of cell, either of which can decide the sign of a change. Every method here puts undoped anatase, brookite and α-PbO₂-type TiO₂ below rutile, though all three are measured to lie above it."}], "members": [{"member": "n = 0", "r²SCAN+rVV10": -26.6, "PBEsol": -22.4, "LDA": -28.5, "HSE06": -6.2}, {"member": "n = 1 in 16 formula units, Ti₁₄YVO₃₂", "r²SCAN+rVV10": -44.4, "PBEsol": -35.2, "LDA": -43.8, "HSE06": -23.9}, {"member": "n = 1 in 8 formula units, Ti₆YVO₁₆", "note": "As the cell repeats, its added Y and V atoms form endless rows of sites under 4.7 Å apart. The functionals end in different forms of the rutile cell, whose framework's bonds number 47 in r²SCAN+rVV10, 44 in PBEsol and 47 in the LDA. The α-PbO₂-type cell is partly rebuilt, since its framework has 1 bond that the ideal phase lacks.", "r²SCAN+rVV10": -74.2, "PBEsol": -54.8, "LDA": -83.6, "HSE06": -26.3}], "agreement": {"margin": 1.5, "all methods": {"on_each_member's_sign": {"agree": 3, "disagree": 0}, "on_each_pair's_order": {"agree": 3, "disagree": 0}}, "PBEsol against r²SCAN+rVV10": {"on_each_member's_sign": {"agree": 3, "disagree": 0}, "on_each_pair's_order": {"agree": 3, "disagree": 0}, "mean_difference": 10.9, "mean_absolute_difference_as_percent_of_the_mean_size": 22.6, "mean_absolute_difference_in_changes_between_members_as_percent_of_their_mean_size": 31.9}, "LDA against r²SCAN+rVV10": {"on_each_member's_sign": {"agree": 3, "disagree": 0}, "on_each_pair's_order": {"agree": 3, "disagree": 0}, "mean_difference": -3.57, "mean_absolute_difference_as_percent_of_the_mean_size": 8.2, "mean_absolute_difference_in_changes_between_members_as_percent_of_their_mean_size": 21.0}, "HSE06 against r²SCAN+rVV10": {"on_each_member's_sign": {"agree": 3, "disagree": 0}, "on_each_pair's_order": {"agree": 3, "disagree": 0}, "mean_difference": 29.6, "mean_absolute_difference_as_percent_of_the_mean_size": 61.2, "mean_absolute_difference_in_changes_between_members_as_percent_of_their_mean_size": 57.8}}}]}